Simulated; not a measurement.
{"formula": "K3Sc2PaTe6", "space_group": "C2/m", "property": "band gap", "method": {"name": "HSE06, without phonons or spin–orbit coupling", "program": "dft", "known_error": "In our tests HSE06 left no gap in two magnets that are measured to have one of about 1 eV or more."}, "notes": ["The calculation keeps the crystal's symmetry, so it could miss a gap that needs orbitals or charges to order, or atoms to pair.", "The remaining notes are on the crystal's structure and ground state.", "Few compounds of Pa have been made, so a missing competing phase is likelier than usual.", "A partly filled 5f shell has several states in r²SCAN, and a calculation can end in one that is up to 0.1 eV per atom above the lowest, with another gap and another ranking of the magnetic orders. In our tests, r²SCAN's volumes for metals with moments on uranium, plutonium or americium ran from 6% too small to 15% too large.", "The ground state's moments on protactinium are the spins alone, without the orbital moments that spin–orbit coupling brings. The real moments on protactinium, and their order, may be quite different, and in many such metals they vanish.", "DFT can miss strong correlation in the 5f bands of protactinium, so the real states at the Fermi level may be quite different.", "r²SCAN+rVV10 can give a metal moments that are too large, or that the real one lacks, and can choose the wrong order."], "caution": "The crystal's structure or ground state is in some doubt; see the notes after the results.", "values": {"band_gap_eV": 0.0}, "structure": {"cell": {"a": 7.537, "b": 13.074, "c": 8.499, "beta": 107.28}, "sites": [["K", "2a", 0, 0, 0], ["K", "4g", 0, 0.3378, 0], ["Sc", "4h", 0, 0.167, 0.5], ["Pa", "2d", 0, 0.5, 0.5], ["Te", "4i", 0.222, 0, 0.7059], ["Te", "8j", 0.2426, 0.3267, 0.7077]], "relaxed_in": "r²SCAN+rVV10", "starting_structure": "a calculated one from the Alexandria database"}, "ground_state": {"method": "r²SCAN+rVV10", "program": "dft", "energy_above_hull_meV_per_atom": 19, "band_gap_eV": 0.0, "band_gap_with_spin_orbit_eV": 0.0, "magnetic_order": "ferromagnetic", "kind_of_order_is_decided_in_this_method": false}, "notes_on_the_results": {"notes": ["It isn't counted as a half-metal in HSE06: the minority spin has a gap of 1.96 eV, but the Fermi level lies at or beyond its upper edge.", "The remaining notes are on the crystal's structure and ground state.", "The magnetic order is undecided, since an order that lay near or below parallel spins in rougher runs has no final run on this structure."]}, "run_times": {"this_property": ["HSE06 single point with band energies, 2 runs (12 atoms, 48 k-points, bands at 9 k-points, spin-polarised): 16 to 90 min each on 32 vCPUs (Intel Xeon).", "PBEsol+U single point, with its SCF unconverged (12 atoms, 8 k-points, spin-polarised): 9.7 min on 4 vCPUs (Intel Xeon).", "PBEsol+U single point, 4 runs (12 atoms, 8 k-points, spin-polarised): 27 s to 11 min each on 4 vCPUs (Intel Xeon), summing to 14 min.", "PBEsol+U search for the lowest filling of the orbitals (12 atoms, 8 k-points, spin-polarised, light settings): 3.1 min on 4 vCPUs (Intel Xeon).", "Together these used 58 vCPU-hours."]}}